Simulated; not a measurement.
{"step": "Mo(NH)(OH)Cl2* → Mo(OH)Cl2* + NH*", "face": "β-Mo₂N(001)", "about": "Part of a network of reactions for the thermal atomic layer deposition of Mo2N on itself. The slab was cut from the crystal at rev-vdW-DF2's lattice (a = 4.244, c = 7.987 Å), and is 10.3 Å thick, with its lowest 67% of atoms held and Mo and N outermost. In rev-vdW-DF2 it had the lowest surface energy of 12 endings with the film's own formula, of 8 low-index faces that aren't polar, each in its smallest cell. In rev-vdW-DF2's tests of this slab with Cl, CO and an adatom, a finer k-mesh than the energies' moved an energy of adsorption by up to 0.03 eV (1.3%), a wider cell (where the site was the same) by 0.01 eV (0.4%), and more held layers by 0.01 eV (0.6%), where the percentages are of those energies' mean size. In rev-vdW-DF2 3.5% of the bulk crystal's phonon modes are imaginary, down to 125i cm⁻¹, so it may distort, though this slab didn't. By that functional's static energies this ending would take up more N wherever the film is stable, so a lone fragment here binds to a face that would probably be partly covered. Vibrations are taken on a rigid slab, so by the reduced mass the stretch of a bond to one of its N, other than H's, can be a quarter or more too low. The film is taken to be this form of the crystal, though it may grow in another, or be amorphous.", "method": "Plane-wave PAW DFT in our DFT code. rev-vdW-DF2 made the structures and vibrations, from starts that learned potentials proposed, and r²SCAN+rVV10, optB88-vdW and RPBE are single points on those structures. optB88-vdW is close kin to rev-vdW-DF2, so their agreement shows little, and RPBE has no dispersion, so it binds large fragments too weakly. A star marks what is adsorbed. Each fragment is alone in its cell on a clean face, where a film that grows is crowded and rough. Energies are electronic, with no zero-point energy unless they say so. The slab is Mo72N36, with its lowest 72 atoms held, in a cell of 1.08 nm² by 27.5 Å, with a dipole correction. Its k-mesh is 2×2 shifted for structures and 3×3 shifted for energies, which are extrapolated from a Gaussian smearing of 0.2 eV. Each energy had a search for lower electronic states. rev-vdW-DF2's also tested for a magnet, and the other methods have spin only where it found one. Wavenumbers are with the slab held still, so by the reduced mass the stretch of a bond to one of its atoms is too low, by up to about half where that atom is much the lighter. Reactants and products are each at their lowest found, and apart, from runs that aren't among those timed here. Atoms count as bonded within 1.22 times the sum of their covalent radii plus 0.1 Å, and hollows of different stacking aren't told apart.", "search": "The learned potential PET-MAD began 18 scans and 40 guesses with the bonds half made, and refined the lowest, which it also tried at 24 other places. Another learned potential climbed from 32 copies of the lowest tops. DFT tried 4 of the lowest paths, and a lower one may exist. Moves between sites and conformers are taken to be faster than the step. One calculator jumped between all these structures, which is the likely cause of any warning on its trajectory's energy.", "known_errors": ["Against 15 barriers of small molecules on Ru, Rh, Ir and NiAl, derived from measurements (three are those of functionals that match molecular beams, one of them RPBE), the mean absolute error was 0.41 eV (46% of the mean size) in rev-vdW-DF2, 0.50 (55%) in r²SCAN+rVV10, 0.35 (39%) in optB88-vdW and 0.16 (18%) in RPBE. On average rev-vdW-DF2 put the 7 from the gas 0.56 eV (77%) too low, the 5 splittings on the surface 0.29 eV (31%) too low and the 3 recombinations 0.28 eV (22%) too high. In rev-vdW-DF2, 29 differences between them of over 0.2 eV (0.87 on average) were 58% off, and 86% had the right sign. So rev-vdW-DF2 missed our pass mark (0.2 eV and 25%, with differences under 50% off and 85% right in sign). RPBE met it. Trends between faces are barely tested. No measured case had a halogen, a precursor or a large ligand, or was on Mo or a silicide.", "In all 26 whole reactions that were checked against tabulated enthalpies (of metal halides, carbonyls and RuO₄), all four methods put the way from the gaseous precursor to the film too far uphill, by a mean 1.6 to 1.9 eV a molecule (47% to 57% of the mean size). Their spread doesn't show this error, and how it's shared among the steps is unknown.", "A random 162 steps were searched again on PET-MAD alone, about three times as hard and from another seed. In rev-vdW-DF2 its top was over 0.1 eV lower (about 14% of a typical barrier) in 24, and that much higher in 11. Only 10 of the lower ones were converged saddles that lead to the products, and those were at most 0.5 eV lower.", "As a test of the program alone, VASP made r²SCAN+rVV10 single points on the same structures for 1099 steps of smaller fragments without spin. Its barriers differed from our DFT code's by a mean 0.004 eV (0.6% of their mean size), and by at most 0.03."], "outcome": "The top is a saddle that was converged on DFT's forces, with a negative curvature along its mode. DFT relaxations from its two sides gave the structures before and after it. Those could stop at 0.05 eV/Å, so either may be a shelf and no true minimum.", "top_above_the_reactants_eV": {"rev-vdW-DF2": 1.4, "r²SCAN+rVV10": 1.44, "optB88-vdW": 1.33, "RPBE": 1.48, "range": "0.15 eV, 11% of their mean size (0.11 eV without RPBE)"}, "reaction_energy_eV": {"rev-vdW-DF2": 0.42, "r²SCAN+rVV10": 0.5, "optB88-vdW": 0.39, "RPBE": 0.52, "range": "0.13 eV, 28% of their mean size (0.11 eV without RPBE)", "signs": "agree"}, "rates": {"about": "By transition-state theory, at kT/h over the highest in free energy of the top and the two sides, with no tunnelling, diffusion or count of equivalent paths. Where two fragments meet, a constant is per site, and is to be multiplied by both coverages. The adsorbate's atoms vibrate harmonically on a rigid slab, with imaginary modes and those under 50 cm⁻¹ raised to that, which understates the entropy of what is loosely bound.", "°C": [200, 300, 400], "forward": {"rev-vdW-DF2_zero_point_change_to_the_top_eV": -0.03, "rev-vdW-DF2_prefactor_over_the_top_at_300_°C_per_s": "4.8e+12", "log10_rate_constant_per_s": {"rev-vdW-DF2": [-2.0, 0.6, 2.4], "r²SCAN+rVV10": [-2.4, 0.3, 2.1], "optB88-vdW": [-1.2, 1.2, 3.0], "RPBE": [-2.8, -0.1, 1.9], "range": [1.6, 1.3, 1.1], "range_without_RPBE": [1.2, 0.9, 0.9]}}, "backward": {"rev-vdW-DF2_zero_point_change_to_the_top_eV": -0.01, "rev-vdW-DF2_prefactor_over_the_top_at_300_°C_per_s": "2.5e+12", "log10_rate_constant_per_s": {"rev-vdW-DF2": [2.0, 3.8, 5.1], "r²SCAN+rVV10": [2.5, 4.2, 5.5], "optB88-vdW": [2.5, 4.2, 5.5], "RPBE": [2.3, 4.1, 5.3], "range": [0.5, 0.4, 0.4], "range_without_RPBE": [0.5, 0.4, 0.4]}}}, "in_rev-vdW-DF2": {"apart": {"Mo(NH)(OH)Cl2*": "Mo to 4 Mo; Cl to 1 Mo (×2); N to 1 Mo; O to 1 Mo", "Mo(OH)Cl2*": "Mo to 4 Mo; Cl to 1 Mo (×2); O to 1 Mo", "NH*": "N to 4 Mo"}, "along_the_path": {"before": {"eV_against_the_top_on_the_structures_mesh": -1.38, "parting_Mo1–N4_Å": 1.87, "bonded": "Mo to 4 Mo; Cl to 1 Mo (×2); N to 1 Mo; O to 1 Mo"}, "top": {"eV_against_the_top_on_the_structures_mesh": 0.0, "parting_Mo1–N4_Å": 2.75, "bonded": "Mo to 4 Mo; Cl to 1 Mo (×2); N to 2 Mo; O to 1 Mo"}, "after": {"eV_against_the_top_on_the_structures_mesh": -0.99, "parting_Mo1–N4_Å": 3.83, "bonded": "Mo to 4 Mo; Cl to 1 Mo (×2); N to 4 Mo; O to 1 Mo"}}, "at_the_top": {"bonds_to_the_slab_Å": {"Mo1–Mo(s)": [2.37, 2.78, 2.96, 3.3], "Cl2–Mo(s)": [2.49], "Cl3–Mo(s)": [2.51], "N4–Mo(s)": [2.06, 2.13], "O6–Mo(s)": [2.12]}, "own_bonds_Å": {"Mo1–Cl2": 2.43, "Mo1–Cl3": 2.55, "N4–H5": 1.03, "Mo1–O6": 2.09, "O6–H7": 0.98}, "bader_charge_e": -1.64, "bader_charges_e": {"Mo1": 0.95, "Cl2": -0.58, "Cl3": -0.6, "N4": -1.17, "H5": 0.33, "O6": -1.13, "H7": 0.56}, "work_function_eV": {"clean": 4.15, "with_it": 4.22}, "d_band_centre_of_the_bonded_atoms_when_clean_eV": -0.31, "largest_move_of_a_slab_atom_Å": 0.39, "wavenumbers_cm-1": "90i 93 109 145 165 173 201 204 216 254 279 288 376 467 512 591 680 816 821 3313 3557", "structure_Å": "Mo1 0.00 0.00 1.67; Cl2 -1.78 1.59 2.14; Cl3 -1.64 -1.86 2.28; N4 1.52 2.26 1.30; H5 2.34 2.20 1.93; O6 1.26 -1.65 1.90; H7 0.78 -2.36 2.38; Mo(s) 1.17 0.89 -0.19; Mo(s) -1.78 -2.03 -0.22; Mo(s) 1.18 -1.97 -0.19; Mo(s) -1.84 0.84 -0.23; Mo(s) 1.30 3.78 -0.17"}}, "doubts": ["Some of these results are doubtful; see the notes after them."], "notes_on_the_results": {"doubts": ["Mo(NH)(OH)Cl2* had the program's warning on its electronic state: density in vacuum."]}, "run_times": ["a search for a fragment's poses with the learned potential PET-MAD (115 atoms): 1,281 s on 16 vCPUs (Intel Xeon).", "a search for a step's saddles with the learned potential PET-MAD (115 atoms): 806 s on 16 vCPUs (AMD EPYC).", "rev-vdW-DF2 search for a saddle and its ends in our DFT code, with the learned potential PET-MAD choosing the steps, 2 runs (115 atoms): 1,152 to 2,714 s each on 16 vCPUs (AMD EPYC, Intel Xeon).", "rev-vdW-DF2 relaxation of a slab in our DFT code (108 atoms): 56 s on 16 vCPUs (AMD EPYC).", "rev-vdW-DF2 single point on a slab in our DFT code, with a search for lower electronic states, 3 runs (108 to 115 atoms): 31 to 1,487 s each on 16 vCPUs (AMD EPYC, Intel Xeon).", "r²SCAN+rVV10 single point on a slab in our DFT code, with a search for lower electronic states, 2 runs (108 to 115 atoms): 227 to 759 s each on 16 vCPUs (AMD EPYC, Intel Xeon).", "optB88-vdW single point on a slab in our DFT code, with a search for lower electronic states, 2 runs (108 to 115 atoms): 95 to 278 s each on 16 vCPUs (Intel Xeon).", "RPBE single point on a slab in our DFT code, with a search for lower electronic states, 2 runs (108 to 115 atoms): 84 to 122 s each on 16 vCPUs (Intel Xeon).", "searches for saddles and their ends with a learned potential, and not DFT (115 atoms): 27 s on one shared H100.", "rev-vdW-DF2 force constants of an adsorbate by finite differences in our DFT code, 2 runs (115 atoms): 409 to 771 s each on 16 vCPUs (AMD EPYC, Intel Xeon)."]}